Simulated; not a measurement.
{"material": "amorphous SiO₂/largely crystalline HfO₂ with an oxide layer of Tl, at 10.9×10¹⁴ cations/cm²", "family": "thinner and thicker dipole layers between amorphous silica and largely crystalline hafnia", "design": {"dopant": "Tl", "codopant": null, "share": 50, "cations": 12}, "added_cations_1e14_per_cm2": {"Tl": 10.88}, "method": "Learned potentials made this structure. NEP89 quenched the two films, and PET-MAD relaxed them, and then, with every mass set to 25 u, melted the middle of the stack at 5000 K, held it at 3200 K for 4.5 ps, cooled it to 1400 K in 9 ps and then to 100 K, and relaxed it. r²SCAN at 500 eV (PAW, Γ point, dipole correction) then relaxed it for up to 12 steps, towards 0.12 eV/Å. Atoms tagged 0 stayed where the potentials put them, and those tagged 2 moved as one body. The undoped stacks' and crystalline oxides' values were calculated beforehand in the DFT code, with the same PAW files. A threshold shift is the vacuum step of a blank, which is the same stack with a layer of HfO₂, less this stack's. The blank's layer has as many cations as this one. What HSE06 adds to the blank is taken from a blank with eight. No cell was tested for whether bonds still join the silica to the hafnia.", "check_against_measurements": "At this dose the method failed its check. With La, Al and Y, mean shifts from the blank were 0.37 V off, where predicting no shift gives 0.29, though the three came out in the measured order. From the stack with no layer, which wasn't the check's zero, they were 0.20 V off. The measured values were interpolated or scaled from other doses, and the other elements and quantities are unchecked at this one. No measured shift was compared for Tl.", "limits": "There is no silicon channel, gate metal or fixed charge, and the layer was put at the interface by hand. The potentials have no explicit long-range electrostatics. PET-MAD's energies favour large dipoles more than r²SCAN's do, so it probably exaggerates differences between layers. The slab's free faces can set its gap. The melt's height is fixed by an assumed volume for each oxide, which the added thickness mostly repeats.", "note": "This is one small glass. Its step scatters from glass to glass by 0.6 to 1.2 V, depending on the layer, so only the mean of many is a prediction. A state's shares are as the DFT code divides it among the atoms, and another division would give other shares.", "zero_of_the_shifts": "The blank only adds HfO₂ to HfO₂, which should shift nothing, yet its vacuum step lies 0.41 ± 0.05 V from that of the stack with no layer, for an unknown cause. So the zero of these shifts is unsure by about that much, and those from the blank were mostly more negative than the measured ones.", "threshold_shift_of_all_cells_V": {"mean": -1.462, "standard_error": 0.076, "cells": 119, "mean_from_the_stack_with_no_layer": -1.042}, "r2SCAN": {"vacuum_step_hafnia_less_silica_eV": 0.453, "slab_gap_eV": 2.958, "highest_filled_state_shares": {"O": 0.5, "Si": 0.01, "Hf": 0.02, "Tl": 0.46}, "lowest_empty_state_shares": {"O": 0.46, "Si": 0.21, "Hf": 0.0, "Tl": 0.33}, "threshold_shift_V": -1.501, "largest_force_left_eV_per_angstrom": 0.753, "dopants": {"Tl": {"effective_coordination_number": 2.97, "oxygen_bond_angstrom": 2.587, "share_of_its_oxygens_on_Si": 0.54, "share_of_its_oxygens_on_Hf": 0.46}}, "Si_O_Si_bridges": 44, "oxygens_on_one_Si": 7, "O_O_bonds": 0}, "structure_from_the_learned_potentials": {"cell_angstrom": [10.5, 10.5, 30.0], "elements": "O O Si O O Si O O O O Si Si O Si O O Si Si Si O Si O O O Si Si O O O O Si Si O O O O Si O O O O O Si O Si Si O Si O O O O Si O O O O O O O O Si O Si Si Si O O Si O O O O O Hf O O O O O O Hf Hf Hf Hf O Hf Hf O O O O O O O Hf O Hf O O O O O O Hf O Hf Hf O O Hf O Hf O O O O O Hf Hf Hf O O Hf O O O Hf O O O Hf Hf O O Hf O O O O Hf Hf O O Tl O Tl O Tl Tl O Tl O O Tl Tl Tl O Tl Tl Tl Tl", "tags": "100111001101111001110010100101000110100000010100001100010110011111110101211221212111122111112222212112211222112221221111111122221112212212112222111111111111111111", "positions_angstrom": [[10.114, 1.653, 13.598], [4.109, 6.675, 7.173], [1.584, 4.051, 7.696], [8.051, 9.256, 12.417], [6.441, 4.147, 10.848], [0.011, 4.004, 10.29], [2.352, 7.379, 5.42], [8.678, 5.124, 7.313], [2.96, 1.66, 9.897], [9.103, 3.614, 9.43], [1.629, 8.667, 6.14], [6.327, 5.096, 12.165], [6.745, 7.748, 14.078], [1.87, 8.339, 9.359], [6.974, 0.896, 11.442], [1.655, 8.47, 7.766], [7.398, 9.168, 8.229], [7.715, 6.62, 13.36], [8.171, 10.32, 11.191], [2.844, 3.327, 12.06], [3.836, 0.393, 5.998], [2.869, 3.189, 7.228], [10.154, 5.164, 11.289], [0.127, 3.354, 7.532], [3.409, 4.835, 11.728], [7.943, 5.652, 5.949], [7.91, 9.407, 5.129], [3.247, 8.056, 9.978], [6.96, 10.434, 7.309], [9.24, 6.891, 13.626], [5.672, 6.67, 7.592], [6.789, 10.482, 5.688], [5.194, 10.15, 5.448], [0.577, 8.78, 10.108], [2.337, 5.92, 12.097], [5.534, 3.272, 6.354], [6.664, 9.242, 13.404], [0.074, 8.82, 5.652], [6.182, 8.06, 8.288], [6.534, 6.389, 6.261], [7.602, 4.289, 5.077], [2.514, 9.981, 5.746], [3.943, 3.288, 5.998], [5.096, 0.195, 9.844], [9.007, 8.393, 5.855], [5.452, 0.293, 11.426], [3.984, 0.674, 7.603], [2.973, 6.073, 6.167], [8.116, 2.613, 6.98], [3.692, 1.853, 5.244], [7.209, 5.013, 13.572], [1.338, 4.328, 9.315], [9.042, 3.619, 7.827], [3.614, 4.779, 5.344], [7.008, 1.477, 5.044], [3.968, 4.777, 10.18], [8.846, 6.849, 5.302], [0.347, 2.635, 11.068], [5.197, 2.747, 8.986], [8.65, 8.45, 7.453], [5.913, 5.393, 8.561], [4.319, 1.363, 9.027], [9.654, 0.442, 11.24], [0.141, 1.438, 12.145], [2.905, 1.806, 11.542], [5.38, 4.254, 9.604], [7.033, 6.551, 11.808], [4.335, 1.245, 12.106], [7.038, 2.917, 5.814], [7.934, 9.68, 9.681], [1.665, 5.462, 6.918], [1.706, 0.87, 12.114], [0.495, 5.942, 24.95], [6.36, 7.874, 19.617], [2.798, 3.923, 20.865], [8.135, 7.684, 22.941], [5.414, 0.688, 23.136], [5.248, 9.365, 17.235], [8.179, 2.432, 24.896], [4.141, 9.496, 21.313], [0.489, 2.442, 24.955], [5.138, 9.465, 19.131], [2.587, 7.969, 20.831], [10.42, 5.91, 19.057], [5.185, 6.161, 19.598], [0.488, 9.445, 24.956], [6.887, 4.183, 24.523], [8.081, 7.532, 20.742], [9.302, 5.897, 21.249], [1.619, 9.702, 20.5], [5.486, 9.371, 12.218], [3.97, 0.741, 19.156], [8.135, 4.181, 22.938], [8.179, 9.428, 24.902], [5.414, 4.188, 23.133], [1.637, 7.694, 24.527], [0.164, 0.69, 23.139], [2.893, 0.664, 20.856], [2.885, 7.699, 22.94], [4.149, 2.393, 21.342], [1.02, 5.665, 17.414], [8.135, 0.68, 22.943], [5.414, 7.691, 23.135], [6.89, 2.463, 20.803], [5.467, 2.33, 19.289], [0.162, 7.693, 23.14], [4.299, 2.439, 23.422], [6.885, 7.684, 24.526], [8.875, 9.404, 21.218], [8.978, 7.312, 18.968], [1.635, 0.693, 24.53], [8.184, 5.928, 24.896], [9.55, 2.437, 23.425], [6.243, 4.375, 19.305], [5.738, 2.436, 24.95], [2.93, 9.444, 24.901], [4.274, 5.694, 17.799], [3.792, 7.856, 19.263], [7.837, 4.268, 20.782], [2.593, 4.372, 17.548], [0.059, 2.673, 19.495], [1.576, 2.188, 20.791], [6.585, 0.302, 19.624], [8.194, 0.81, 20.748], [2.886, 4.191, 22.937], [2.936, 5.943, 24.891], [2.933, 2.446, 24.899], [9.552, 5.937, 23.424], [1.201, 4.498, 19.886], [9.154, 4.174, 19.151], [3.81, 5.854, 21.113], [9.548, 9.44, 23.428], [6.884, 0.683, 24.527], [1.066, 7.131, 20.067], [5.742, 5.937, 24.947], [4.302, 5.94, 23.419], [6.73, 5.957, 21.119], [0.164, 4.188, 23.139], [9.354, 2.538, 21.321], [9.475, 0.997, 19.217], [1.64, 4.19, 24.525], [4.298, 9.44, 23.426], [5.737, 9.436, 24.954], [2.885, 0.697, 22.944], [9.03, 6.858, 10.069], [3.692, 3.531, 19.117], [2.779, 8.246, 12.425], [1.18, 2.711, 17.836], [0.072, 9.371, 18.42], [0.523, 5.055, 13.545], [4.779, 5.072, 12.623], [6.731, 4.577, 16.9], [6.568, 10.429, 14.415], [6.043, 2.24, 17.444], [10.103, 9.002, 14.37], [2.6, 1.122, 16.6], [9.721, 2.843, 15.64], [3.159, 3.434, 15.984], [3.678, 7.727, 16.371], [7.338, 0.024, 16.7], [0.137, 0.434, 8.819], [5.206, 2.535, 14.861]]}, "structure_after_r2SCAN": {"cell_angstrom": [10.5, 10.5, 30.0], "elements": "O O Si O O Si O O O O Si Si O Si O O Si Si Si O Si O O O Si Si O O O O Si Si O O O O Si O O O O O Si O Si Si O Si O O O O Si O O O O O O O O Si O Si Si Si O O Si O O O O O Hf O O O O O O Hf Hf Hf Hf O Hf Hf O O O O O O O Hf O Hf O O O O O O Hf O Hf Hf O O Hf O Hf O O O O O Hf Hf Hf O O Hf O O O Hf O O O Hf Hf O O Hf O O O O Hf Hf O O Tl O Tl O Tl Tl O Tl O O Tl Tl Tl O Tl Tl Tl Tl", "tags": "100111001101111001110010100101000110100000010100001100010110011111110101211221212111122111112222212112211222112221221111111122221112212212112222111111111111111111", "positions_angstrom": [[10.1, 1.218, 13.571], [4.109, 6.675, 7.173], [1.584, 4.051, 7.696], [8.135, 9.352, 12.42], [6.484, 4.114, 10.811], [0.009, 3.974, 10.307], [2.352, 7.379, 5.42], [8.678, 5.124, 7.313], [3.012, 1.678, 9.897], [9.127, 3.556, 9.428], [1.629, 8.667, 6.14], [6.424, 5.117, 12.091], [6.86, 7.691, 13.964], [2.114, 8.361, 9.321], [6.992, 0.921, 11.398], [1.655, 8.47, 7.766], [7.398, 9.168, 8.229], [7.863, 6.613, 13.236], [8.204, 10.362, 11.154], [2.962, 3.285, 12.109], [3.836, 0.393, 5.998], [2.869, 3.189, 7.228], [10.16, 5.16, 11.269], [0.127, 3.354, 7.532], [3.472, 4.804, 11.73], [7.943, 5.652, 5.949], [7.91, 9.407, 5.129], [3.464, 7.807, 9.805], [6.96, 10.434, 7.309], [9.384, 6.946, 13.437], [5.672, 6.67, 7.592], [6.789, 10.482, 5.688], [5.194, 10.15, 5.448], [1.017, 9.062, 10.208], [2.376, 5.861, 12.105], [5.534, 3.272, 6.354], [6.734, 9.202, 13.36], [0.074, 8.82, 5.652], [6.182, 8.06, 8.288], [6.534, 6.389, 6.261], [7.602, 4.289, 5.077], [2.514, 9.981, 5.746], [3.943, 3.288, 5.998], [5.122, 0.167, 9.802], [9.007, 8.393, 5.855], [5.501, 0.246, 11.376], [3.984, 0.674, 7.603], [2.973, 6.073, 6.167], [8.116, 2.613, 6.98], [3.692, 1.853, 5.244], [7.336, 5.028, 13.47], [1.341, 4.264, 9.324], [9.042, 3.619, 7.827], [3.614, 4.779, 5.344], [7.008, 1.477, 5.044], [3.977, 4.698, 10.165], [8.846, 6.849, 5.302], [0.322, 2.695, 11.238], [5.249, 2.729, 8.945], [8.65, 8.45, 7.453], [5.913, 5.393, 8.561], [4.355, 1.364, 9.02], [9.683, 0.481, 11.055], [0.162, 1.34, 12.124], [2.964, 1.779, 11.548], [5.405, 4.233, 9.591], [7.162, 6.543, 11.68], [4.377, 1.157, 12.09], [7.038, 2.917, 5.814], [7.918, 9.674, 9.674], [1.665, 5.462, 6.918], [1.748, 0.85, 12.06], [1.611, 4.569, 24.978], [7.484, 6.52, 19.625], [3.898, 2.557, 20.907], [9.251, 6.311, 22.969], [6.531, -0.685, 23.164], [6.362, 8.07, 17.233], [9.296, 1.059, 24.924], [5.27, 8.125, 21.332], [1.606, 1.07, 24.983], [6.265, 8.107, 19.141], [3.75, 6.577, 20.846], [11.504, 4.556, 19.158], [6.317, 4.792, 19.612], [1.604, 8.072, 24.984], [8.003, 2.81, 24.551], [9.179, 6.182, 20.772], [10.42, 4.53, 21.254], [2.746, 8.307, 20.516], [5.597, 9.318, 12.132], [5.075, -0.632, 19.197], [9.251, 2.808, 22.966], [9.296, 8.056, 24.93], [6.53, 2.815, 23.161], [2.753, 6.321, 24.555], [1.281, -0.683, 23.167], [3.992, -0.727, 20.897], [4.001, 6.326, 22.968], [5.27, 1.018, 21.36], [2.076, 4.257, 17.472], [9.251, -0.693, 22.971], [6.53, 6.318, 23.163], [8.012, 1.094, 20.869], [6.544, 0.96, 19.419], [1.279, 6.32, 23.168], [5.415, 1.066, 23.45], [8.002, 6.311, 24.554], [9.985, 8.04, 21.242], [10.11, 5.984, 19.017], [2.751, -0.68, 24.558], [9.3, 4.555, 24.924], [10.666, 1.064, 23.453], [7.368, 2.99, 19.344], [6.854, 1.063, 24.978], [4.047, 8.072, 24.929], [5.433, 4.31, 17.784], [4.939, 6.483, 19.265], [8.96, 2.894, 20.814], [3.712, 3.065, 17.614], [1.19, 1.296, 19.526], [2.7, 0.812, 20.812], [7.694, -1.046, 19.65], [9.319, -0.563, 20.77], [4.002, 2.818, 22.965], [4.052, 4.57, 24.919], [4.049, 1.073, 24.927], [10.668, 4.564, 23.452], [2.291, 3.139, 19.973], [10.266, 2.789, 19.162], [4.939, 4.492, 21.128], [10.664, 8.067, 23.456], [8.0, -0.69, 24.556], [2.225, 5.755, 20.077], [6.858, 4.564, 24.975], [5.419, 4.567, 23.447], [7.846, 4.591, 21.132], [1.28, 2.815, 23.167], [10.481, 1.166, 21.339], [10.581, -0.364, 19.223], [2.756, 2.818, 24.553], [5.414, 8.067, 23.454], [6.853, 8.063, 24.982], [4.002, -0.676, 22.972], [9.394, 7.105, 10.301], [4.807, 2.2, 19.168], [2.95, 8.161, 12.387], [2.366, 1.356, 17.907], [1.216, 8.024, 18.448], [0.456, 5.063, 13.553], [4.87, 5.142, 12.545], [7.984, 3.002, 16.976], [6.496, 10.283, 14.469], [7.003, 0.9, 17.528], [10.455, 9.206, 14.316], [4.046, -0.188, 16.571], [11.443, 2.36, 15.896], [4.08, 2.269, 15.911], [4.886, 6.387, 16.308], [8.021, -0.91, 16.419], [0.241, 0.441, 8.755], [5.968, 2.326, 14.402]]}, "run_times": ["melt and quench of 2 cells with the learned potential PET-MAD, 64 runs (162 atoms): 2,665 to 5,609 s each on 4 vCPUs (AMD EPYC, Intel Xeon).", "r²SCAN relaxation, 119 runs (162 atoms): 107 to 829 s each on 16 vCPUs (AMD EPYC, Intel Xeon).", "HSE06 single point, 4 runs (162 atoms): 426 to 900 s each on 16 vCPUs (AMD EPYC, Intel Xeon)."]}